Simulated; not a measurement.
{"formula": "Hf3TiO8", "space_group": "I-42m", "property": "vacancy", "of": {"defect": "O vacancy", "site": ["O", "8i", 0.2238, 0.2238, 0.4084], "charge": 0}, "method": {"name": "r²SCAN supercell, relaxed in a fixed cell", "program": "dft", "known_error": "In 25 pure metals the vacancy's energy was 0.3 eV from the measured one on average and up to 1.1 eV off, and O's in twelve oxides 0.8 eV and up to 1.9; no alloy or metallic compound was checked, and of magnetic compounds only two oxides, whose O vacancies were 0.3 and 0.9 eV too high."}, "notes": ["It is in a supercell of 96 atoms that repeats every 10.0 Å.", "In the compound the chemical potential of O is at most its element's, and wherever it is lower, the vacancy costs less by as much.", "Only the neutral defect was calculated, though in a crystal with a gap a charged one may cost less.", "An element's sites are numbered in the order in which the structure lists them.", "The values leave out spin–orbit coupling.", "The remaining notes are on the crystal's structure and ground state.", "In a wide-gap oxide of Ti, V, Nb, Ta, Mo or W, the gap in r²SCAN is typically 0 to 15% below the measured edge of absorption, by our tests."], "values": {"formation_energy_with_its_atom_put_in_its_element_eV": 6.0, "the_same_with_no_atom_moved_eV": 6.32, "element_as": "O₂ molecules", "change_of_net_moment_muB": 0.0}, "structure": {"cell": {"a": 5.012, "c": 10.408}, "sites": [["Hf", "2a", 0, 0, 0], ["Hf", "4d", 0, 0.5, 0.25], ["Ti", "2b", 0, 0, 0.5], ["O", "8i", 0.208, 0.208, 0.1572], ["O", "8i", 0.2238, 0.2238, 0.4084]], "relaxed_in": "r²SCAN", "starting_structure": "an ordered model of a disordered alloy, made by putting other elements into a structure from the Materials Project or the Crystallography Open Database and relaxing it with the learned potential PET-OMat"}, "ground_state": {"method": "r²SCAN", "program": "dft", "energy_above_hull_meV_per_atom": 35, "magnetic_order": "none"}, "notes_on_the_results": {"notes": ["Of the sites that DFT relaxed, the cheapest is O2.", "Relaxing moves the nearest atoms: 1 Ti by 0.20 Å inwards; 1 Hf by 0.10 Å outwards.", "The crystal's gap in r²SCAN is 3.88 eV, and the vacancy leaves 2.0 electrons in it, about 3.0 eV above the valence band.", "A learned potential (PET-OMat) gave DFT its first guesses, and found no other low minimum by pushing the atoms around this vacancy. Also relaxed: O1 from its first guess, 0.32 eV higher (its largest move is O's 0.30 Å and its highest filled level lies about 2.7 eV above the valence band); O1 from the undistorted crystal, 0.34 eV higher (its largest move is O's 0.21 Å and its highest filled level lies about 2.6 eV above the valence band)."]}, "run_times": {"this_property": ["The learned potential PET-OMat, relaxations of a supercell with a vacancy (95 atoms, 2 defect positions): 1.9 min on 16 vCPUs (AMD EPYC).", "r²SCAN relaxation in a fixed cell, 4 runs (9 k-points): from 77 s (96 atoms, 6 steps) to 2.7 min (95 atoms, 12 steps) on 16 vCPUs (AMD EPYC), summing to 8.6 min.", "r²SCAN single point, 10 runs: from 44 s (95 atoms, 9 k-points) to 2.7 min (95 atoms, 9 k-points, spin-polarised) on 16 vCPUs (AMD EPYC), summing to 15 min.", "r²SCAN single point, 2 runs (12 atoms): 10 s (72 k-points) and 13 s (128 k-points) on 4 vCPUs (AMD EPYC).", "Together these used 6.9 vCPU-hours.", "Its runs, timed or not, include those on the perfect crystal, but not any shared ones behind its element's energy."]}}